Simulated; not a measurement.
{"formula": "Sr3Cr2O8", "space_group": "R-3m", "property": "surface energy and work function", "of": {"face": "(1 0 -1 1)", "termination": "half a plane of Sr, with Sr at 0.95 Å and O at 1.10 Å beneath it as cut"}, "method": {"name": "r²SCAN on a slab", "program": "dft"}, "notes": ["The cut leaves half of one plane on each side, and a face that ends in a whole plane can have very different values.", "The cut breaks 23.5 Sr–O (2.61 to 2.80 Å) bonds per nm², besides 7.8 Sr–O (3.18 to 3.24 Å) contacts, for the two new faces together.", "The slab is bare and stoichiometric. A learned potential (PET-OMat) chose its cut and starting positions, from which r²SCAN relaxed it.", "The remaining notes are on the crystal's structure and ground state.", "Without a U, r²SCAN can turn an insulating oxide or halide with moments into a metal.", "r²SCAN can give a metal moments that are too large, or that the real one lacks, and can choose the wrong order."], "caution": "Some of these results are doubtful; see the notes after them.", "structure": {"cell": {"a": 5.558, "c": 20.175}, "sites": [["Sr", "3a", 0, 0, 0], ["Sr", "6c", 0, 0, 0.2032], ["Cr", "6c", 0, 0, 0.406], ["O", "6c", 0, 0, 0.323], ["O", "18h", 0.1675, 0.8325, 0.1016]], "relaxed_in": "r²SCAN", "starting_structure": "a measured one from the Crystallography Open Database", "slab": {"atoms": 78, "thickness_A": 14.1, "surface_cell": {"a": 7.44, "b": 10.81, "gamma": 107.9}}}, "values": {"surface_energy_J_per_m2": null, "work_function_eV": null}, "ground_state": {"method": "r²SCAN", "program": "dft", "energy_above_hull_meV_per_atom": 0, "magnetic_order": "ferromagnetic", "kind_of_order_is_decided_in_this_method": false}, "notes_on_the_results": {"notes": ["More than 3.5 Å below the face, neighbouring atoms move 1.1 Å against each other as the slab relaxes, so it may no longer be a piece of this crystal. So its figures are unreliable, and none is given as a value.", "In r²SCAN+U (U = 1 eV on Cr) the crystal has a gap of 0.50 eV. Here it's relaxed and cut without the U, which our slabs keep only for closed shells, or for magnets with a clear gap. The slab's d or f electrons may still have settled in other orbitals than the crystal's, which isn't checked directly.", "The remaining notes are on the crystal's structure and ground state.", "The magnetic order is undecided, since the lowest states are too close to rank with confidence.", "A distortion to a lower symmetry strains the crystal by up to 0.4% and shifts atoms by up to 0.05 Å, which is averaged out in the structure that is given."], "on_the_method": {"known_error": "None applies, since it gives no value."}}, "run_times": {"this_property": ["The learned potential PET-OMat, first guess at the structure, which DFT may not use (13 atoms): 12 s on 4 vCPUs (Intel Xeon).", "The learned potential PET-OMat, screening and relaxations of candidate slabs, 3 runs (at most 96 atoms): from 3.6 min (1 face) to 13 min (14 faces) on 16 vCPUs (AMD EPYC), summing to 20 min.", "r²SCAN relaxation in a fixed cell, 4 runs (spin-polarised, cell with vacuum): from 58 s (26 atoms, 49 k-points, 7 steps) to 7.9 min (78 atoms, 20 k-points, 11 steps) on 16 vCPUs (AMD EPYC), summing to 16 min.", "r²SCAN single point, 8 runs (spin-polarised): from 45 s (13 atoms, 10×10×10 k-mesh) to 5.1 min (39 atoms, 100 k-points, cell with vacuum) on 16 vCPUs (AMD EPYC), summing to 21 min.", "Together these used 15 vCPU-hours.", "These runs were for 4 cuts of its faces together."]}}